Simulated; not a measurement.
{"formula": "ZrVB2", "space_group": "Amm2", "property": "optical response and colour of a metal", "method": {"name": "r²SCAN", "program": "dft", "known_error": "In our tests on 21 metals, its reflectance near 633 nm missed the measured one by 4 percentage points in the median, but by 19 to 28 in copper, TiN and AuAl₂, and in an earlier test by 38 in VN."}, "notes": ["The spectrum is that of independent particles, without local fields or spin–orbit coupling. The free electrons' damping isn't calculated, but taken as 0.1 eV. The transitions between bands are smeared by 0.1 eV, and their lifetimes, which would smooth peaks and dips, are left out.", "A reflectance is a flat surface's at normal incidence, and the colour is that of its mirror reflection in daylight. They and ε are means over polarisations. The film is free-standing and has that mean ε, and the sunlight is AM1.5G. The sphere is far smaller than the wavelength, and a value for a range is a mean over photon energy.", "These are the figures of the magnetic order that is given, and can change much with that order. The plasma energy and colour can be far off if the moments are false. Its magnetic order, with its orbitals, has less symmetry than the structure, and so adds to any difference between polarisations. Domains, or warmth, would average that part out.", "The lowest plasmon is taken as the first energy at which ε₁ rises through zero with an ε₂ under 2, or under 5 if that zero is sharp. The strongest peak of energy loss can lie far higher. Over 8 eV ε₁ often grazes zero, so the plasmon can be many eV wide, and another zero could have counted. Its energy hasn't been tested against measurement."], "caution": "The crystal's structure or ground state is in some doubt; see the notes after the results.", "structure": {"cell": {"a": 3.093, "b": 3.275, "c": 8.99}, "sites": [["Zr", "2a", 0, 0, 0], ["V", "2b", 0.5, 0, 0.2853], ["B", "2a", 0, 0, 0.7136], ["B", "2b", 0.5, 0, 0.6144]], "relaxed_in": "r²SCAN", "starting_structure": "a guess, made by putting other elements into a known structure and scaling its cell"}, "values": {"unscreened_plasma_energy_of_free_electrons_eV": 2.76, "least_unscreened_plasma_energy_over_polarisations_eV": 2.08, "polarisation_of_plasmon_and_onset": "along a", "lowest_plasmon_eV": 20.82, "interband_onset_eV": null, "reflectance_percent": {"450 nm": 47, "550 nm": 49, "633 nm": 52, "650 nm": 53}, "permittivity_at_633_nm": {"ε1": 5.1, "ε2": 21}, "interband_ε2": {"0.5 eV": 61, "0.75 eV": 31, "1 eV": 29, "1.25 eV": 28, "1.5 eV": 26, "2 eV": 21, "3 eV": 15, "5 eV": 10}, "colour_CIELAB": {"L*": 76, "a*": 1, "b*": 3, "C*": 4}, "sunlight_absorbed_by_an_opaque_piece_percent": 47, "daylight_through_a_10_nm_film_percent": 23, "width_of_hyperbolic_range_eV": 0.0, "absorption_of_a_small_sphere_in_water_um2_per_um3": {"400 to 700 nm": 12, "700 to 1350 nm": 4.1}, "mean_interband_ε2_from_800_to_2500_nm": 33}, "ground_state": {"method": "r²SCAN", "program": "dft", "energy_above_hull_meV_per_atom": 142, "magnetic_order": "antiferromagnetic"}, "notes_on_the_results": {"notes": ["The free electrons' plasma energy is 2.76 eV (3.6 along a, 2.4 along b and 2.1 along c). The plasmon is given for light polarised along a, where the crystal conducts best. That polarisation's ε₁ first rises through zero at 0.37 eV, but with an ε₂ of 86 that is too damped to count as a plasmon. The lowest zero that is sharp, or has little loss, is the plasmon at 20.82 eV.", "Up to 8 eV, the mean ε₂ of the transitions between bands has a local peak of 62 at 0.5 eV. For light polarised along a, the ε₂ of the transitions between bands is already over 1 at 0.3 eV, the lowest energy that is looked at, so no onset is given. A clear window, in which it stays under 1 just above the plasmon, is looked for only where the plasmon lies under 5 eV.", "At 633 nm, by axis, ε is −1.4 + 17i along a, 8.8 + 25i along b and 7.9 + 22i along c.", "The absorption of a small sphere of it in water has no strong, clear peak between 0.5 and 5 eV, but rises to 49 μm² per μm³ by 5 eV. The sphere's plasmon needs ε₁ near −3.5 and a small ε₂.", "From 0.52 eV to 2.16 eV, ε₁ is negative for one polarisation and positive for another, and that is the widest of several such stretches. But to count as hyperbolic it has to be larger in size than ε₂ in both, and no such range is 0.05 eV wide. Within that stretch it comes nearest at 0.68 eV, where ε is −18 + 60i along a, 1.4 + 34i along b and 17 + 25i along c.", "The remaining notes are on the crystal's structure and ground state.", "Only some starts reach its moments, and DFT often gives such a metal moments that the real one lacks, so this one's may not be real."]}, "run_times": {"this_property": ["r²SCAN single point with independent-particle optics (8 atoms, 2,304 k-points, 576-point k-mesh for the optics, 83 bands, k·p interpolation between the k-points, spin-polarised): 78 s on 16 vCPUs (AMD EPYC)."]}}